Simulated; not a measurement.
{"material": "amorphous Sb₂₄Ge₁₆Se₆₀", "family": "selector and phase-change alloys", "design": {"base": "Se", "second": "Ge", "second_percent": 16, "third": "Sb", "third_percent": 24, "fourth": null, "fourth_percent": 0}, "nominal_atomic_percent": {"Ge": 16.0, "Sb": 24.0, "Se": 60.0}, "method": "A learned potential (a NEP) cooled 6 melts of about 100 atoms (starting temperature 1200 K) at 0.7 K/ps, under 0.3 GPa, and another, PET-MAD, annealed them. r²SCAN+rVV10 then relaxed each glass's atoms and volume at 0 K. The melts were cooled under a load, which was chosen to bring six trial glasses near their measured densities. So fast a quench leaves more disorder than a real glass has, and the composition may really crystallise or unmix. VASP then calculated the cells in r²SCAN+rVV10 at one k-point, without spin. A cell counts as relaxed if no force is over 0.15 eV/Å. A learned potential proposes how the ions follow a strain or a field, and directions in which it slides are pinned. That can leave one cell's modulus a fifth too high. The moduli are Voigt's averages, an upper bound. Neighbours are counted within 0.4 Å of the sum of their covalent radii but not across four-membered rings, and their means are over the atoms. The mean bond length averages each kind of bond's median. The formation energy is from the elements' crystals and molecules, whose runs had their own cutoff and k-meshes, with no correction. The electrons' responses are plain r²SCAN's. The spectrum is of independent electrons on a finer mesh, with the empty bands raised by HSE06's shift. Tauc's line is fitted where α is 100,000 to 400,000 per cm. The index is at 1550 nm, from that spectrum alone. The index leaves out the defects' absorption, below the Tauc gap or under 0.25 eV in r²SCAN. A nearly gapless cell's index can be a fifth from the others'.", "check_against_measurements": {"summary": "Against measurements on chalcogenide films and glasses, this method's mean error, and its root-mean-square error in a change, were: density 3% low and 4% (32 cases, and 1 with no value); Young's modulus 14% low and 20% (32 cases); index 7% high and 11% (18 cases); dielectric constant κ 4% high and 24% (8 cases, and 2 with no value); Tauc gap 22% low and 29% (27 cases). Over amorphous materials of all sorts, they were 1% high and 2% for 50 bond lengths, and 1% high and 13% for 53 coordination numbers. Between like materials the Tauc gap did no better than predicting no change. There were too few cases to judge dielectric constant κ. No formation energy or thermal conductivity was compared.", "properties": {"density": {"bar": "met", "least_change_taken_as_resolved": "10%"}, "Young's modulus": {"bar": "missed, with an error in a change of 20%, against a bar of 13% and 44% for predicting no change", "least_change_taken_as_resolved": "22%"}, "refractive index": {"bar": "missed, with an error in a change of 11%, against a bar of 3.5% and 22% for predicting no change", "least_change_taken_as_resolved": "13%"}, "mean bond length": {"bar": "missed, with an error in a change of 2.7% among films, against a bar of 2% and 22% for predicting no change", "least_change_taken_as_resolved": "4%"}, "mean coordination number": {"bar": "missed, with an error in a change of 13% (15% among films), against a bar of 10% and 69% for predicting no change", "least_change_taken_as_resolved": "17%"}}, "failed": {"Tauc gap, between like materials": "an error in a change of 29%, against a bar of 9% and 24% for predicting no change"}}, "remarks": ["Tauc's line is fitted to the cells' mean r²SCAN spectrum of independent electrons, raised by that much, where α is 100,000 to 400,000 cm⁻¹."], "density_g_per_cm3": {"mean": 4.819, "standard_error": 0.033, "cells": 6}, "youngs_modulus_gpa": {"mean": 17.054, "standard_error": 0.942, "cells": 6}, "refractive_index": {"mean": 3.03, "standard_error": 0.014, "cells": 4}, "static_dielectric_constant": {"mean": 17.904, "standard_error": 0.477, "cells": 4}, "tauc_gap_ev": {"mean": 1.389, "standard_error": 0.026, "cells": 4}, "mean_coordination": {"mean": 2.6, "standard_error": 0.013, "cells": 6}, "mean_bond_length_angstrom": {"mean": 2.531, "standard_error": 0.003, "cells": 6}, "formation_energy_ev_per_atom": {"mean": -0.185, "standard_error": 0.002, "cells": 6}, "reuss_lower_bound_on_youngs_modulus_gpa": 14.44, "neighbours": {"Ge": {"Ge": {"number": 0.042, "median_distance_angstrom": 2.57}, "Sb": {"number": 0.073, "median_distance_angstrom": 2.747}, "Se": {"number": 3.594, "median_distance_angstrom": 2.386}}, "Sb": {"Ge": {"number": 0.049, "median_distance_angstrom": 2.747}, "Sb": {"number": 0.181, "median_distance_angstrom": 2.933}, "Se": {"number": 2.868, "median_distance_angstrom": 2.635}}, "Se": {"Ge": {"number": 0.958, "median_distance_angstrom": 2.386}, "Sb": {"number": 1.147, "median_distance_angstrom": 2.635}}}, "spectrum": {"note": "Near and below the gap it includes the defect states that so fast a quench leaves.", "photon_energy_ev": [0.4, 0.9, 1.4, 1.9, 2.4, 2.9, 3.4, 3.9, 4.4], "epsilon_2": [0.0, 0.004, 0.552, 2.477, 5.972, 8.667, 10.552, 11.246, 11.003]}, "notes_on_the_results": {"remarks": ["HSE06's highest filled and lowest empty levels at Γ, which may be a defect's, lie 1.18, 1.47, 1.01, 1.52 eV apart in the cells. It puts the six levels on each side of the gap 0.42 eV further apart, on average, than r²SCAN does.", "The cells' own indices are 3.063, 3.040, 2.997, 3.020, and those cells' mean density is 4.851 g/cm³."]}, "run_times": ["melt and quench on a learned NEP in LAMMPS, and an anneal on PET-MAD-S 1.6, 6 runs (100 atoms): 738 to 1,038 s each on 4 vCPUs (AMD EPYC, Intel Xeon).", "r²SCAN+rVV10 relaxation in VASP, 6 runs (100 atoms): 638 to 4,307 s each on 16 vCPUs (AMD EPYC, Intel Xeon).", "r²SCAN response to a field in VASP, 4 runs (100 atoms): 2,073 to 2,987 s each on 16 vCPUs (AMD EPYC, Intel Xeon).", "r²SCAN+rVV10 force constants in VASP, 4 runs (100 atoms): 579 to 727 s each on 16 vCPUs (AMD EPYC).", "r²SCAN+rVV10 elastic constants in VASP, 6 runs (100 atoms): 868 to 1,397 s each on 16 vCPUs (AMD EPYC).", "HSE06 levels in VASP, 4 runs (100 atoms): 180 to 241 s each on 16 vCPUs (AMD EPYC).", "r²SCAN optical spectrum in VASP, 4 runs (100 atoms): 613 to 719 s each on 16 vCPUs (AMD EPYC)."]}